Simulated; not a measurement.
{"formula": "Ac2AuIrO8", "space_group": "P-1", "property": "effective masses", "method": {"name": "r²SCAN without spin–orbit coupling or phonons, as the bare bands' conductivity masses, averaged over each edge's carriers at 300 K", "program": "The DFT code and BoltzTraP2 26.3.1"}, "notes": ["A carrier's mass is the harmonic mean over directions.", "The distance to the next band is the least at one k-point, among the states within 0.1 eV of the edge.", "Spin–orbit coupling on its heavy atoms can change the masses markedly.", "The moments are held in their order, which a real crystal may have lost at 300 K. Another order, even of nearly the same energy, can halve or double a heavy mass.", "The remaining notes are on the crystal's structure and ground state.", "The magnetic orders were compared without spin–orbit coupling, which is strong on Ir, and can change which is lowest.", "r²SCAN can choose the wrong magnetic order, or give one to a crystal that really has none."], "caution": "Some of these results are doubtful; see the notes after them.", "values": {"electron_mass_mₑ": 2.1, "electron_masses_by_direction_mₑ": {"at 3° from [1−10]": 1.3, "at 8° from [110]": 1.6, "normal to the ab plane": 25}, "electron_density_of_states_mass_mₑ": 2.5, "effective_density_of_conduction_states_at_300_K_per_cm3": 1e+20, "distance_to_the_next_conduction_band_of_its_spin_eV": 0.27, "hole_mass_mₑ": 3.0, "hole_masses_by_direction_mₑ": {"at 3° from a": 1.6, "at 19° from c": 3.1, "at 19° from the normal to the ac plane": 20}, "hole_density_of_states_mass_mₑ": 4.8, "effective_density_of_valence_states_at_300_K_per_cm3": 2.6e+20, "distance_to_the_next_valence_band_of_its_spin_eV": 0.13}, "structure": {"cell": {"a": 4.452, "b": 5.401, "c": 7.219, "alpha": 84.43, "beta": 87.54, "gamma": 84.28}, "sites": [["Au", "1a", 0, 0, 0], ["Ac", "2i", 0.306, 0.4852, 0.7537], ["Ir", "1b", 0, 0, 0.5], ["O", "2i", 0.2037, 0.0081, 0.7449], ["O", "2i", 0.2, 0.2636, 0.3855], ["O", "2i", 0.2192, 0.6621, 0.0622], ["O", "2i", 0.3065, 0.7654, 0.4377]], "relaxed_in": "r²SCAN", "starting_structure": "a calculated one from the Alexandria database"}, "ground_state": {"method": "r²SCAN", "program": "dft", "energy_above_hull_meV_per_atom": 60, "magnetic_order": "antiferromagnetic"}, "notes_on_the_results": {"notes": ["The gap of these bands, 0.11 eV, is well under HSE06's, 1.04, but HSE06 can overstate the gaps of such compounds, so either may be the nearer.", "The real crystal may be a metal, without these band edges.", "The magnetic cell is twice as large as the crystal's primitive cell. That folds the bands, so the next band can be the same one, brought from another wavevector.", "The remaining notes are on the crystal's structure and ground state.", "Without a U, the gap in r²SCAN of a compound with moments on an open d shell can be several times too narrow."], "on_the_method": {"known_error": "We have no test on magnets or on bands as narrow as its holes', whose masses depend strongly on the functional, and whose real carriers often hop as small polarons."}}, "run_times": {"this_property": ["r²SCAN single point with band energies, 6 runs (24 atoms, 270 k-points, spin-polarised): from 4.6 min (bands at 82 k-points) to 11 min (bands at 320 k-points) on 16 vCPUs (Intel Xeon), summing to 45 min.", "BoltzTraP2, band interpolation and Boltzmann transport (24 atoms, 12 bands, 608 irreducible k-points): 12 s on 4 vCPUs (AMD EPYC).", "Together these used 12 vCPU-hours."]}}